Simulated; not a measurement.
{"series": "Au through openings in monolayer 1H-MoSe₂", "what_changes": "the opening", "about": "These values are gathered from the members' own records, and the series may have further members that aren't given here. A pair of members is compared in the methods that have both. The methods disagree on it if two put it in opposite orders, each by more than any stated margin, and it's otherwise too close to tell if one is within that margin. Signs are counted likewise. A percentage is null where the mean size is within the margin. Agreement between methods doesn't show that they're right.", "quantities": [{"quantity": "the barrier for one neutral atom to pass through, from where it lands on the upper face (0 where it falls into the opening; a low one can hide a deep trap, as it leaves out the energy to get away), in eV", "methods_and_checks": ["Plane-wave PAW DFT in our DFT code, on a neutral, free-standing sheet. r²SCAN+rVV10 (in TaS₂ and NbS₂, rev-vdW-DF2) relaxed the minima and paths, which the learned potential PET-MAD-S 1.6 proposed, and the other functionals are single points at its structures. The barriers are unchecked, as we found no measured one for a metal's passage through a known opening. Against related measurements, mostly on supported sheets or bulk crystals, r²SCAN+rVV10 missed two of our marks. Taking a top under the free atom's energy plus 0.3 eV as passable, it gave 4 of 5 reported outcomes (3 of them inferred with DFT's help), but not the only one that was blocked, Au at bilayer silica. For K on graphene it gave a binding 46% (0.46 eV) stronger, and a height just over 7% lower, than those on graphite, against marks of 25% and 7%. It met our marks on 6 bond lengths in graphene's holes (1.2% off on average; 4 are EXAFS fits of N-doped carbon powders) and on adatoms' sites and magnetism (5 of 6 right, but not Co's site). The search can miss a lower path or minimum. A second one, with other random starts and twice the effort, moved 5 of 58 random cases' barriers by over 0.1 eV: one down by 0.4 eV (53%), and four up by 8 to 14%. Another learned potential led DFT to a barrier over 0.1 eV lower in 2 of 27 (by 4 to 5%), and to such a deeper minimum in 1 of 28 (by 7% of its binding). Cells about twice as large moved 10 barriers by 0.05 eV on average (1.5% of their mean, but 45% of the smallest), and their binding energies by up to 7%, though the cases that depend most on the k-mesh weren't among them. In 4 cases VASP, on the same structures, differed by up to 0.02 eV in the barrier (at most 8%) and up to 0.13 eV in the binding energy (29% of that one)."], "members": [{"member": "O in place of one Se of the upper face", "r²SCAN+rVV10": 3.47, "HSE06+rVV10": 3.07, "rev-vdW-DF2": 3.64, "RPBE": 4.17}, {"member": "no defect", "r²SCAN+rVV10": 3.76, "HSE06+rVV10": 3.4, "rev-vdW-DF2": 3.93, "RPBE": 4.54}, {"member": "one Mo vacancy", "note": "In r²SCAN+rVV10 the opening holds the atom 3.3 eV more tightly than the perfect sheet does, so getting away costs more than passing.", "r²SCAN+rVV10": 0.01, "HSE06+rVV10": 0.01, "rev-vdW-DF2": 0.01, "RPBE": 0.01}, {"member": "one Se vacancy in the upper face", "r²SCAN+rVV10": 5.24, "HSE06+rVV10": 5.32, "rev-vdW-DF2": 5.13, "RPBE": 5.01}, {"member": "two Se vacancies, one in each face and as close as they can be", "r²SCAN+rVV10": 2.25, "HSE06+rVV10": 2.22, "rev-vdW-DF2": 2.31, "RPBE": 2.63}, {"member": "a vacancy of one Mo and three of its Se neighbours (cut from the upper face)", "note": "From below the atom can stop at a height of -1.9 Å, but a way that never rises more than 0.1 eV above that leads on to a minimum that is 0.41 eV lower, in r²SCAN+rVV10 on the coarser k-mesh. So that minimum is taken as the landing. In r²SCAN+rVV10 the opening holds the atom 2.6 eV more tightly than the perfect sheet does, so getting away costs more than passing.", "r²SCAN+rVV10": 0.11, "HSE06+rVV10": 0.03, "rev-vdW-DF2": 0.14, "RPBE": 0.16}, {"member": "two neighbouring empty Se columns", "note": "In r²SCAN+rVV10 the opening holds the atom 2.3 eV more tightly than the perfect sheet does, so getting away costs more than passing.", "r²SCAN+rVV10": 0.92, "HSE06+rVV10": 0.67, "rev-vdW-DF2": 0.84, "RPBE": 1.08}, {"member": "a vacancy of one Mo and all its six Se neighbours", "note": "From above the atom relaxes as far as it does from below, so no barrier was found on the way in. What holds it back is the depth of its minimum. In r²SCAN+rVV10 the opening holds the atom 4.3 eV more tightly than the perfect sheet does, so getting away costs more than passing. ", "r²SCAN+rVV10": 0.0}], "agreement": {"margin": 0.1, "all methods": {"on_each_member's_sign": {"agree": 5, "disagree": 0, "too_close_to_tell": 2}, "on_each_pair's_order": {"agree": 20, "disagree": 0, "too_close_to_tell": 1}}, "HSE06+rVV10 against r²SCAN+rVV10": {"on_each_member's_sign": {"agree": 5, "disagree": 0, "too_close_to_tell": 2}, "on_each_pair's_order": {"agree": 20, "disagree": 0, "too_close_to_tell": 1}, "mean_difference": -0.149, "mean_absolute_difference_as_percent_of_the_mean_size": 7.6, "mean_absolute_difference_in_changes_between_members_as_percent_of_their_mean_size": 9.3}, "rev-vdW-DF2 against r²SCAN+rVV10": {"on_each_member's_sign": {"agree": 6, "disagree": 0, "too_close_to_tell": 1}, "on_each_pair's_order": {"agree": 20, "disagree": 0, "too_close_to_tell": 1}, "mean_difference": 0.0343, "mean_absolute_difference_as_percent_of_the_mean_size": 3.9, "mean_absolute_difference_in_changes_between_members_as_percent_of_their_mean_size": 5.5}, "RPBE against r²SCAN+rVV10": {"on_each_member's_sign": {"agree": 6, "disagree": 0, "too_close_to_tell": 1}, "on_each_pair's_order": {"agree": 20, "disagree": 0, "too_close_to_tell": 1}, "mean_difference": 0.263, "mean_absolute_difference_as_percent_of_the_mean_size": 14.6, "mean_absolute_difference_in_changes_between_members_as_percent_of_their_mean_size": 18.6}}}, {"quantity": "the atom's binding energy in the deepest minimum that was found at the opening with the sheet's atoms in their places, from the free atom (positive where it binds), in eV", "methods_and_checks": ["Plane-wave PAW DFT in our DFT code, on a neutral, free-standing sheet. r²SCAN+rVV10 (in TaS₂ and NbS₂, rev-vdW-DF2) relaxed the minima and paths, which the learned potential PET-MAD-S 1.6 proposed, and the other functionals are single points at its structures. The barriers are unchecked, as we found no measured one for a metal's passage through a known opening. Against related measurements, mostly on supported sheets or bulk crystals, r²SCAN+rVV10 missed two of our marks. Taking a top under the free atom's energy plus 0.3 eV as passable, it gave 4 of 5 reported outcomes (3 of them inferred with DFT's help), but not the only one that was blocked, Au at bilayer silica. For K on graphene it gave a binding 46% (0.46 eV) stronger, and a height just over 7% lower, than those on graphite, against marks of 25% and 7%. It met our marks on 6 bond lengths in graphene's holes (1.2% off on average; 4 are EXAFS fits of N-doped carbon powders) and on adatoms' sites and magnetism (5 of 6 right, but not Co's site). The search can miss a lower path or minimum. A second one, with other random starts and twice the effort, moved 5 of 58 random cases' barriers by over 0.1 eV: one down by 0.4 eV (53%), and four up by 8 to 14%. Another learned potential led DFT to a barrier over 0.1 eV lower in 2 of 27 (by 4 to 5%), and to such a deeper minimum in 1 of 28 (by 7% of its binding). Cells about twice as large moved 10 barriers by 0.05 eV on average (1.5% of their mean, but 45% of the smallest), and their binding energies by up to 7%, though the cases that depend most on the k-mesh weren't among them. In 4 cases VASP, on the same structures, differed by up to 0.02 eV in the barrier (at most 8%) and up to 0.13 eV in the binding energy (29% of that one)."], "members": [{"member": "O in place of one Se of the upper face", "r²SCAN+rVV10": 1.02, "HSE06+rVV10": 0.85, "rev-vdW-DF2": 0.9, "RPBE": 0.27}, {"member": "no defect", "r²SCAN+rVV10": 1.04, "HSE06+rVV10": 0.89, "rev-vdW-DF2": 0.94, "RPBE": 0.33}, {"member": "one Mo vacancy", "r²SCAN+rVV10": 4.33, "HSE06+rVV10": 4.5, "rev-vdW-DF2": 3.69, "RPBE": 2.59}, {"member": "one Se vacancy in the upper face", "r²SCAN+rVV10": 3.46, "HSE06+rVV10": 3.47, "rev-vdW-DF2": 3.07, "RPBE": 2.05}, {"member": "two Se vacancies, one in each face and as close as they can be", "r²SCAN+rVV10": 3.14, "HSE06+rVV10": 3.18, "rev-vdW-DF2": 2.74, "RPBE": 1.8}, {"member": "a vacancy of one Mo and three of its Se neighbours (cut from the upper face)", "r²SCAN+rVV10": 3.67, "HSE06+rVV10": 3.62, "rev-vdW-DF2": 3.29, "RPBE": 2.42}, {"member": "two neighbouring empty Se columns", "r²SCAN+rVV10": 3.37, "HSE06+rVV10": 3.23, "rev-vdW-DF2": 3.01, "RPBE": 1.91}, {"member": "a vacancy of one Mo and all its six Se neighbours", "r²SCAN+rVV10": 5.33, "HSE06+rVV10": 4.76, "rev-vdW-DF2": 4.98, "RPBE": 4.27}], "agreement": {"margin": 0.1, "all methods": {"on_each_member's_sign": {"agree": 8, "disagree": 0}, "on_each_pair's_order": {"agree": 25, "disagree": 0, "too_close_to_tell": 3}}, "HSE06+rVV10 against r²SCAN+rVV10": {"on_each_member's_sign": {"agree": 8, "disagree": 0}, "on_each_pair's_order": {"agree": 25, "disagree": 0, "too_close_to_tell": 3}, "mean_difference": -0.108, "mean_absolute_difference_as_percent_of_the_mean_size": 5.1, "mean_absolute_difference_in_changes_between_members_as_percent_of_their_mean_size": 14.1}, "rev-vdW-DF2 against r²SCAN+rVV10": {"on_each_member's_sign": {"agree": 8, "disagree": 0}, "on_each_pair's_order": {"agree": 26, "disagree": 0, "too_close_to_tell": 2}, "mean_difference": -0.343, "mean_absolute_difference_as_percent_of_the_mean_size": 10.8, "mean_absolute_difference_in_changes_between_members_as_percent_of_their_mean_size": 11.0}, "RPBE against r²SCAN+rVV10": {"on_each_member's_sign": {"agree": 8, "disagree": 0}, "on_each_pair's_order": {"agree": 26, "disagree": 0, "too_close_to_tell": 2}, "mean_difference": -1.22, "mean_absolute_difference_as_percent_of_the_mean_size": 38.3, "mean_absolute_difference_in_changes_between_members_as_percent_of_their_mean_size": 24.6}}}]}